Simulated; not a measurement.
{"formula": "Cs4Hg3F10", "space_group": "I4/mmm", "property": "spin–orbit splittings at the band edges", "method": {"name": "r²SCAN with spin–orbit coupling", "program": "dft", "known_error": "In our tests on 11 semiconductors with no atom heavier than tellurium, r²SCAN's split-off energies were typically 5% under the measured ones (in Carrier and Wei, arXiv:cond-mat/0403409), while its gaps are usually too narrow, and its spin splittings have had only one test against measurement (Sakano et al., arXiv:1205.3005)."}, "notes": ["The bands, and so the gap, were made self-consistent with spin–orbit coupling, with no atom moved.", "The crystal has an inversion, which with time reversal keeps every level twofold, so no band's spins are split.", "Coordinates of k are in the reciprocal axes of the conventional cell.", "The remaining notes are on the crystal's structure and ground state.", "The gap of a halide in r²SCAN is typically 25 to 35% too narrow, by our tests.", "With spin–orbit coupling a gap in r²SCAN is usually too narrow, so it needn't be nearer the real one than the gap without."], "structure": {"cell": {"a": 4.609, "c": 32.781}, "sites": [["Cs", "4e", 0, 0, 0.298], ["Cs", "4e", 0, 0, 0.4312], ["Hg", "2a", 0, 0, 0], ["Hg", "4e", 0, 0, 0.1395], ["F", "4c", 0, 0.5, 0], ["F", "4e", 0, 0, 0.0697], ["F", "4e", 0, 0, 0.2083], ["F", "8g", 0, 0.5, 0.138]], "relaxed_in": "r²SCAN", "starting_structure": "a guess, made by putting other elements into another crystal's structure, and relaxing or resizing it with learned potentials"}, "values": {"r²SCAN_gap_without_the_coupling_eV": 1.6, "r²SCAN_gap_with_the_coupling_eV": 1.49, "valence_top_at": "zone-boundary point k = (0.5, 0.5, 0)", "conduction_bottom_at": "Γ", "valence_spin_splitting_meV": 0, "valence_spin_splitting_coefficient_α_eV_Å": 0, "conduction_spin_splitting_meV": 0, "conduction_spin_splitting_coefficient_α_eV_Å": 0}, "ground_state": {"method": "r²SCAN", "program": "dft", "energy_above_hull_meV_per_atom": 0, "magnetic_order": "none"}, "notes_on_the_results": {"notes": ["Without the coupling, neither edge is a threefold level that lies clear of the other bands, so no split-off energy is given."]}, "run_times": {"this_property": ["r²SCAN+SOC single point with band energies (17 atoms, 25 k-points, with a search for the band edges over many further k-points): 26 s on 16 vCPUs (Intel Xeon)."]}}